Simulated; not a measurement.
{"formula": "RbCeZnTe3", "space_group": "Cmcm", "property": "effective masses", "method": {"name": "r²SCAN+rVV10 without spin–orbit coupling or phonons, as the bare bands' conductivity masses, averaged over each edge's carriers at 300 K", "program": "The DFT code and BoltzTraP2 26.3.1"}, "notes": ["A carrier's mass is the harmonic mean over directions.", "The distance to the next band is the least at one k-point, among the states within 0.1 eV of the edge.", "The masses are averaged over magnetic domains.", "Spin–orbit coupling on its heavy atoms can change the masses markedly.", "The moments are held in their order, which a real crystal may have lost at 300 K. Another order, even of nearly the same energy, can halve or double a heavy mass.", "Values are capped at 50 mₑ. A heavier mass is only rough, and the interpolation's noise can make it far too light.", "The remaining notes are on the crystal's structure and ground state.", "r²SCAN leaves the 4f electron of trivalent Ce at the Fermi level, which can make an insulator a metal. A partly filled 4f shell has several states in r²SCAN, and a calculation can end in one that is up to 0.1 eV per atom above the lowest.", "r²SCAN+rVV10 can choose the wrong magnetic order, or give one to a crystal that really has none."], "caution": "Some of these results are doubtful; see the notes after them.", "structure": {"cell": {"a": 4.5, "b": 15.842, "c": 12.011}, "sites": [["Rb", "4c", 0, 0.2546, 0.25], ["Ce", "4a", 0, 0, 0], ["Zn", "4c", 0, 0.5396, 0.25], ["Te", "4c", 0, 0.9363, 0.25], ["Te", "8f", 0, 0.3675, 0.5675]], "relaxed_in": "r²SCAN+rVV10", "starting_structure": "a calculated one from the Open Quantum Materials Database"}, "values": {"electron_mass_mₑ": 17, "electron_masses_by_direction_mₑ": {"along a": 8.8, "along c": 20, "along b": "over 50"}, "electron_density_of_states_mass_mₑ": 19, "effective_density_of_conduction_states_at_300_K_per_cm3": 2.1e+21, "distance_to_the_next_conduction_band_of_its_spin_eV": 0.0, "hole_mass_mₑ": "over 50", "hole_masses_by_direction_mₑ": {"along a": "over 50", "along c": "over 50", "along b": "over 50"}, "hole_density_of_states_mass_mₑ": 29, "effective_density_of_valence_states_at_300_K_per_cm3": 3.9e+21, "distance_to_the_next_valence_band_of_its_spin_eV": 0.0}, "ground_state": {"method": "r²SCAN+rVV10", "program": "dft", "energy_above_hull_meV_per_atom": 6, "magnetic_order": "antiferromagnetic", "kind_of_order_is_decided_in_this_method": false}, "notes_on_the_results": {"notes": ["Electrons: 8.85 mₑ along a, 20.2 along c and 65 along b, with a harmonic mean of 16.9. Their density-of-states mass, with all bands and valleys, is 19.4 mₑ. Two bands of one spin meet at the edge, to within 5 meV.", "Holes: 460 mₑ along a, 1000 along c and 2500 along b, with a harmonic mean of 840. Their density-of-states mass, with all bands and valleys, is 29.1 mₑ. At the edge's own wavevector, the next band of its spin lies 0.01 eV lower. Among the states within 0.1 eV of the edge, that vertical distance falls to zero.", "HSE06 puts a band edge in another valley, so the masses may differ from these.", "The gap of these bands, 1.05 eV, is well under HSE06's, 2.28, so their edges may be other states than the real ones, or have other shapes.", "The conduction band may be cerium's 4f, which r²SCAN misplaces.", "The magnetic cell is twice as large as the crystal's primitive cell. That folds the bands, so the next band can be the same one, brought from another wavevector.", "A check of the slopes at some points suggests that the interpolation makes the electrons about 10% too heavy.", "The remaining notes are on the crystal's structure and ground state.", "The magnetic order is undecided, since the states that were compared may fill their orbitals differently.", "Beside the open 4f shell of trivalent Ce, the gap in r²SCAN+rVV10 usually opens at the 4f levels, and one of this size was typically a third of HSE06's in our tests."], "on_the_method": {"known_error": "We have no test on magnets or on bands as narrow as its electrons' and holes', whose masses depend strongly on the functional, and whose real carriers often hop as small polarons."}}, "run_times": {"this_property": ["r²SCAN+rVV10 single point with band energies, 5 runs (24 atoms, 48 k-points, spin-polarised): from 89 s (bands at 26 k-points) to 16 min (bands at 320 k-points) on 16 vCPUs (Intel Xeon), summing to 37 min.", "BoltzTraP2, band interpolation and Boltzmann transport (24 atoms, 20 bands, 385 irreducible k-points): 6 s on 4 vCPUs (AMD EPYC).", "Together these used 9.8 vCPU-hours."]}}